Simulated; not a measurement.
{"formula": "Li2MnH5", "space_group": "Pmn2_1", "property": "band gap", "method": {"name": "HSE06, without phonons or spin–orbit coupling", "program": "dft", "known_error": "In our tests on 44 magnetic insulators of 3d metals, HSE06 missed the measured gap, mostly an edge of absorption, by 0.7 eV on average, and was usually too wide."}, "notes": ["Whether the gap is direct is judged in the zone of the magnetic cell, which is twice as large as the crystal's primitive cell and folds its bands.", "HSE06 can hold up moments and open a false gap in a compound that is really a metal, as many with one d electron or a mixed valence are.", "The remaining notes are on the crystal's structure and ground state.", "r²SCAN can choose the wrong magnetic order, or give one to a crystal that really has none."], "caution": "The crystal's structure or ground state is in some doubt; see the notes after the results.", "structure": {"cell": {"a": 5.415, "b": 8.048, "c": 4.994}, "sites": [["Li", "4b", 0.242, 0.0787, 0], ["Li", "4b", 0.2489, 0.5751, 0.3648], ["Mn", "2a", 0, 0.2394, 0.4831], ["Mn", "2a", 0, 0.7414, 0.8673], ["H", "2a", 0, 0.0578, 0.3167], ["H", "2a", 0, 0.2315, 0.8401], ["H", "2a", 0, 0.4385, 0.5669], ["H", "2a", 0, 0.5643, 0.0385], ["H", "2a", 0, 0.7422, 0.5507], ["H", "2a", 0, 0.9365, 0.7881], ["H", "4b", 0.1861, 0.8116, 0.0973], ["H", "4b", 0.2299, 0.321, 0.2565]], "relaxed_in": "r²SCAN", "starting_structure": "a calculated one from the Alexandria database"}, "values": {"band_gap_eV": 1.47, "gap_type": "indirect", "least_direct_gap_eV": 1.51}, "ground_state": {"method": "r²SCAN", "program": "dft", "energy_above_hull_meV_per_atom": 43, "band_gap_eV": 0.35, "magnetic_order": "antiferromagnetic", "kind_of_order_is_decided_in_this_method": false}, "notes_on_the_results": {"notes": ["The remaining notes are on the crystal's structure and ground state.", "The crystal's relaxation began in space group Pnma with 32 atoms in the primitive cell, and didn't keep that symmetry.", "The magnetic order is undecided, since a last start reached a state below the one that is given, and no other orders were tried there.", "Against the structure on which the magnetic orders were first compared, the lowest one's relaxation shifts atoms by up to 0.13 Å.", "Relaxed from the opposed order's symmetrised structure and larger moments, the crystal reaches a state with parallel spins that lies 0.2 meV per Mn below the state that is given, with a gap of about 0.6 eV. So it would distort, and the values are the undistorted crystal's."]}, "run_times": {"this_property": ["HSE06 single point with band energies (64 atoms, 18 k-points, bands at 8 k-points, spin-polarised): 2.6 min on 16 vCPUs (Intel Xeon)."]}}